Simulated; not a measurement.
{"formula": "La3BeAlS7", "space_group": "P6_3", "property": "lattice thermal conductivity", "of": {"temperature_K": 300}, "method": {"name": "the phonons' Boltzmann equation with three-phonon, four-phonon and isotope scattering, and wave-like tunnelling between branches, on forces from r²SCAN", "program": "The DFT code, phono3py 4.13 and FourPhonon 1.3, with our own scripts for the force constants", "known_error": "In our test of r²SCAN near 300 K on 44 crystals that are bonded in three dimensions, it lay typically 13% above single crystals' measured values and 50% above polycrystals', and one in ten was off by a factor of 2."}, "notes": ["The crystal is taken as perfectly ordered, and any mixing of its elements on one kind of site, as in a solid solution, would usually lower the conductivity, and greatly if their masses differ widely.", "The conductivity is a mean over directions, for the perfect lattice as it is at 0 K, whether or not that survives to this temperature.", "The force constants were fitted to the forces in 58 randomly displaced supercells, with Born charges found by perturbation theory with r²SCAN.", "The strongest bonds set the cubic forces' share, which says little of a loosely held atom.", "The carriers' medians are weighted by the heat that each mode carries, and that of the free path needn't be the product of the other two. These medians follow whichever modes still carry the heat, so more scattering can raise them.", "Branches are counted from the lowest at each wavevector.", "The phonons' mesh has 275 wavevectors, and a listed mode's share of the heat is that of all its equivalent wavevectors together. The modes nearest Γ also stand for the longer waves that the mesh misses, so their shares, and those of the lowest frequencies, depend on the mesh.", "Tunnelling between branches is in the conductivity, and is left out of the shares of the heat and of the medians.", "An element's sites are numbered in the order in which the structure lists them.", "Wavevectors q are in the reciprocal axes of the conventional cell.", "The remaining notes are on the crystal's structure and ground state.", "The gap in r²SCAN is typically 20 to 30% too narrow, by our tests."], "values": {"conductivity_W_per_m_K": 2.3, "conductivity_by_axis_W_per_m_K": {"a": 1.9, "b": 1.9, "c": 3.2}, "isotopically_pure_conductivity_W_per_m_K": 2.3, "conductivity_in_100_nm_grains_W_per_m_K": 1.6, "conductivity_by_axis_within_one_100_nm_grain_W_per_m_K": {"a": 1.2, "b": 1.2, "c": 2.3}, "frequency_below_which_heat_is_carried_in_100_nm_grains_cm-1": {"50%": 44, "90%": 210}, "percent_of_heat_by_the_lowest_three_branches_in_100_nm_grains": 56, "lattice_thermal_diffusivity_mm2_per_s": 1.4, "isochoric_heat_capacity_MJ_per_m3_K": 1.65, "heat_carriers": {"median_free_path_nm": 60, "median_speed_km_per_s": 2.6, "median_lifetime_ps": 18, "percent_of_heat_capacity_that_carries_half_the_heat": 0.36}, "frequency_below_which_heat_is_carried_cm-1": {"50%": 37, "90%": 156}, "percent_of_heat_by_frequency_cm-1": {"0 to 25": 27, "25 to 50": 44, "50 to 75": 7, "75 to 100": 5, "100 to 125": 3, "125 to 150": 3, "150 to 175": 2, "175 to 200": 2, "200 to 225": 1, "225 to 250": 2, "over 250": 4}, "percent_of_heat_by_branch": {"1": 22, "2": 25, "3": 25, "4": 2, "5": 2, "6": 1, "7 to 72": 23}, "modes_that_carry_the_most_heat": [{"branch": 3, "at": "q = (1/5, 0, 1/11)", "equivalent_wavevectors": 12, "frequency_cm-1": 44, "speed_km_per_s": 4.2, "lifetime_ps": 18, "percent_of_heat": 8.4}, {"branch": 3, "at": "q = (1/5, 0, 0)", "equivalent_wavevectors": 6, "frequency_cm-1": 37, "speed_km_per_s": 4.3, "lifetime_ps": 24, "percent_of_heat": 7.4}, {"branch": 3, "at": "q = (0, 0, 1/11)", "equivalent_wavevectors": 2, "frequency_cm-1": 24, "speed_km_per_s": 4.6, "lifetime_ps": 88, "percent_of_heat": 6.8}, {"branch": 2, "at": "q = (1/5, 0, 1/11)", "equivalent_wavevectors": 12, "frequency_cm-1": 26, "speed_km_per_s": 2.6, "lifetime_ps": 32, "percent_of_heat": 6.0}, {"branch": 2, "at": "q = (1/5, 0, 0)", "equivalent_wavevectors": 6, "frequency_cm-1": 22, "speed_km_per_s": 2.7, "lifetime_ps": 47, "percent_of_heat": 5.9}, {"branch": 1, "at": "q = (1/5, 0, 1/11)", "equivalent_wavevectors": 12, "frequency_cm-1": 23, "speed_km_per_s": 2.4, "lifetime_ps": 38, "percent_of_heat": 5.8}, {"branch": 1, "at": "q = (1/5, 0, 0)", "equivalent_wavevectors": 6, "frequency_cm-1": 21, "speed_km_per_s": 2.7, "lifetime_ps": 35, "percent_of_heat": 4.3}, {"branch": 2, "at": "q = (1/5, 0, 2/11)", "equivalent_wavevectors": 12, "frequency_cm-1": 35, "speed_km_per_s": 2.4, "lifetime_ps": 20, "percent_of_heat": 2.3}], "heat_capacity_weighted_anharmonic_linewidth_percent_of_frequency": 2.5, "cubic_forces_at_classical_thermal_displacements_percent_of_harmonic": 18, "four_phonon_percent_of_heat_carrying_phonons_scattering": 5, "tunnelling_percent_of_conductivity": 13}, "structure": {"cell": {"a": 10.198, "c": 5.989}, "sites": [["La", "6c", 0.1411, 0.3916, 0], ["Be", "2b", "1/3", "2/3", 0.4126], ["Al", "2a", 0, 0, 0.2956], ["S", "2b", "1/3", "2/3", 0.7633], ["S", "6c", 0.0785, 0.2153, 0.5527], ["S", "6c", 0.1125, 0.5925, 0.2845]], "relaxed_in": "r²SCAN", "starting_structure": "a calculated one from the Materials Project"}, "ground_state": {"method": "r²SCAN", "program": "dft", "energy_above_hull_meV_per_atom": 66, "magnetic_order": "none"}, "notes_on_the_results": {"notes": ["The conductivity would be 4% higher without four-phonon scattering, and unchanged in the relaxation-time approximation.", "Our own correction for the longest sound waves, which phono3py's mesh samples poorly, gives 16% of the conductivity.", "The grains' walls are taken to scatter every phonon. The conductivity in grains includes 0.30 W/(m K) of tunnelling, which was calculated again with the walls' scattering added to the modes' widths. The values by axis within one grain include tunnelling.", "Tunnelling isn't calculated again for the mean values without four-phonon scattering and with one isotope of each element, but is held at 0.30 W/(m K).", "By the fitted force constants, the lowest optical mode at Γ is 59 cm⁻¹, moving the atoms mostly perpendicular to c, with 76% of its kinetic energy on La and 22% on S (16% on S2); and the lowest mode of the waves that double the cell, at M, is 44 cm⁻¹, moving the atoms mostly perpendicular to c, with 81% of its kinetic energy on La and 19% on S (10% on S3). A mode can be low because its atoms are heavy, so these shares needn't show which atom is held most loosely.", "A separate calculation of its harmonic spectrum, by frozen waves, found no imaginary mode at its own wavevectors.", "The remaining notes are on the crystal's structure and ground state.", "The crystal lies 66 meV per atom above another structure of this formula, one from the Materials Project in space group P6_3 too but with its atoms arranged differently."]}, "run_times": {"this_property": ["Drawing of randomly displaced supercells: 2 s on 4 vCPUs (AMD EPYC).", "r²SCAN single point, 62 runs: from 11 s (72 atoms, 4 k-points) to 82 s (120 atoms, 9 k-points) on 16 vCPUs (AMD EPYC), summing to 27 min.", "r²SCAN DFPT permittivity and Born charges with their ground state (24 atoms, 45 k-points, further k-points of its own for the field's response): 23 s on 16 vCPUs (AMD EPYC).", "phono3py and FourPhonon, phonon Boltzmann transport with three-phonon scattering and randomly sampled four-phonon processes, after a fit of force constants to given forces (24 atoms, 275 three-phonon q-points): 4.0 min on 16 vCPUs (AMD EPYC).", "Together these used 8.3 vCPU-hours."]}}